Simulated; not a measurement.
{"formula": "V3Ir5", "space_group": "Amm2", "property": "Mössbauer parameters", "of": {"nucleus": "193Ir"}, "method": {"name": "r²SCAN", "program": "dft", "known_error": "These runs use the DFT code's usual PAW data, as the ground state did."}, "notes": ["The hyperfine field rests on the calculated magnetic order, leaves out its orbital and dipolar parts, which can be as large, and isn't given as a value. It has hardly been tested at this nucleus, and may be several times off.", "Spin–orbit coupling is left out, which can move the gradients at and beside Ir. In our tests it moved some heavy elements' by next to nothing, and Bi's in Bi₂Se₃ by over half.", "The gradients are those of the magnetic state, whose order, uneven filling of the orbitals or slight distortion can give a site a gradient or an asymmetry that the structure's symmetry forbids.", "The remaining notes are on the crystal's structure and ground state.", "r²SCAN can give a metal moments that are too large, or that the real one lacks, and can choose the wrong order."], "values": {"sites": {"Ir1": {"isomer_shift_mm_per_s": 0.81, "quadrupole_splitting_mm_per_s": -1.25, "Vzz_1e21_V_per_m2": -7.94, "asymmetry": 0.35, "Vzz_axis": "along a", "contact_hyperfine_field_T": null}, "Ir2": {"isomer_shift_mm_per_s": 1.02, "quadrupole_splitting_mm_per_s": 1.48, "Vzz_1e21_V_per_m2": 9.04, "asymmetry": 0.61, "contact_hyperfine_field_T": null}, "Ir3": {"isomer_shift_mm_per_s": 0.95, "quadrupole_splitting_mm_per_s": -0.92, "Vzz_1e21_V_per_m2": -5.45, "asymmetry": 0.75, "Vzz_axis": "along a", "contact_hyperfine_field_T": null}}, "mean_isomer_shift_mm_per_s": 0.95}, "structure": {"cell": {"a": 4.335, "b": 5.442, "c": 9.339}, "sites": [["V", "2a", 0, 0, 0], ["V", "2a", 0, 0, 0.4946], ["V", "2b", 0.5, 0, 0.6704], ["Ir", "2b", 0.5, 0, 0.1648], ["Ir", "4d", 0, 0.2506, 0.7417], ["Ir", "4e", 0.5, 0.2511, 0.4186]], "relaxed_in": "r²SCAN", "starting_structure": "a guess, made by putting other elements into another crystal's structure, and relaxing or resizing it with learned potentials"}, "ground_state": {"method": "r²SCAN", "program": "dft", "energy_above_hull_meV_per_atom": 27, "magnetic_order": "antiferromagnetic"}, "notes_on_the_results": {"notes": ["The parameters are for atoms at rest. Velocities are for the γ ray of 73 keV. The splitting has the sign of eQVzz, for the ground level's tabulated quadrupole moment Q of +751 mb (Stone, IAEA, INDC(NDS)-0833, 2021). A site's number counts its element's sites in the structure's order.", "At Ir1 the calculation gives a contact hyperfine field of size 2.7 T.", "At Ir2 the calculation gives a contact hyperfine field of size 12.1 to 17.7 T.", "At Ir3 the calculation gives a contact hyperfine field of size 11.3 to 16.9 T.", "By Löwdin's projections in the DFT code, Ir1's d orbitals hold 7.86 electrons, and dxy + dx²−y² − (dxz + dyz)/2 − dz² is 0.00, with z along the axis of Vzz; Ir2's d orbitals hold 7.92 electrons, and dxy + dx²−y² − (dxz + dyz)/2 − dz² is −0.06, with z along the axis of Vzz; Ir3's d orbitals hold 7.92 electrons, and dxy + dx²−y² − (dxz + dyz)/2 − dz² is −0.06, with z along the axis of Vzz. These counts move charge from anions to cations, so they compare only between sites with like neighbours, and to about 0.03 electron. A positive imbalance makes Vzz more positive, but uneven p orbitals, which aren't counted, often outweigh it.", "The isomer shift is against Ir metal, from the density at the nucleus by a straight line that is fitted to the measured shifts of 7 sites. So few sites make the known error itself unsure, and five of them are complex ions, which we calculated in salts of our own choice."]}, "run_times": {"this_property": ["r²SCAN single point with electric field gradients (16 atoms, 880 k-points, spin-polarised): 5.3 min on 16 vCPUs (Intel Xeon).", "r²SCAN single point with electric field gradients on a coarser k-mesh as a check (16 atoms, 392 k-points, spin-polarised): 85 s on 16 vCPUs (Intel Xeon).", "r²SCAN single point (16 atoms, 480 k-points, spin-polarised): 1.9 min on 16 vCPUs (AMD EPYC).", "Together these used 2.3 vCPU-hours."]}}